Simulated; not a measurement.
{"formula": "CdZnTeSe", "space_group": "Cc", "property": "orbital make-up of the electronic states", "method": {"name": "r²SCAN+rVV10, with Löwdin's projections of the states", "program": "our DFT code", "known_error": "In our tests on 61 crystals, our DFT code and VASP agreed within 0.05 eV on a centre and 1 point on a share nine times in ten, but another choice of orbitals often changes a share by 10 to 60% of itself, and typically moves a centre by 0.1 eV, or by 0.3 for an early metal's d and 0.7 for a metal's p."}, "notes": ["Our DFT code projects the states on free atoms' orbitals, made orthogonal by Löwdin's method, and our own script averages over energy, so counts and shares are approximate.", "A shell's centre is the mean energy of the middle 80% of its filled states, over all its element's atoms, and its marks are the means around their 10% and 90% points. Its count includes its share of the bonds, so a formally empty shell has one too.", "In our tests against measurement (in arXiv:1505.05245 and arXiv:2007.11150), r²SCAN put the d states of Zn and Cd 1.6 to 3.2 eV too high.", "Energies are from the valence-band top, and states are counted down to −17 eV. A shell may have gaps between its marks, so its centre is a mean and needn't be a level. Weight in a distant band can pull a mark far out, and the centre too.", "The shares of the highest filled and the lowest empty state are means over any states that are degenerate with them. Those within 0.3 eV can differ, since a flatter band nearby can outweigh that state.", "These states are calculated without spin–orbit coupling, which would split Se 4p and Te 5p.", "The remaining notes are on the crystal's structure and ground state.", "The gap in r²SCAN+rVV10 is typically 20 to 30% too narrow, by our tests.", "With spin–orbit coupling a gap in r²SCAN+rVV10 is usually too narrow, so it needn't be nearer the real one than the gap without."], "caution": "Some of these results are doubtful; see the notes after them.", "structure": {"cell": {"a": 8.637, "b": 8.634, "c": 7.363, "beta": 125.16}, "sites": [["Cd", "4a", 0, 0.1352, 0], ["Zn", "4a", 0.023, 0.3875, 0.4997], ["Te", "4a", 0.1517, 0.1377, 0.7501], ["Se", "4a", 0.1255, 0.3885, 0.2497]], "relaxed_in": "r²SCAN+rVV10", "starting_structure": "a calculated one from the Open Quantum Materials Database"}, "values": {"filled_shells": {"Cd 4d": {"electrons_per_atom": 10.0, "centre_eV": -8.26, "lower_mark_eV": -8.4, "upper_mark_eV": -8.1}, "Zn 3d": {"electrons_per_atom": 10.0, "centre_eV": -6.65, "lower_mark_eV": -6.8, "upper_mark_eV": -6.4}, "Te 5s": {"electrons_per_atom": 1.9, "centre_eV": -10.87, "lower_mark_eV": -11.2, "upper_mark_eV": -7.4}, "Te 5p": {"electrons_per_atom": 5.1, "centre_eV": -2.04, "lower_mark_eV": -4.8, "upper_mark_eV": -0.6}, "Se 4p": {"electrons_per_atom": 5.2, "centre_eV": -2.61, "lower_mark_eV": -5.2, "upper_mark_eV": -1.0}}, "shares_within_0.3_eV_of_the_valence_band_top_percent": {"Te 5p": 56, "Se 4p": 36, "Zn 3d": 3, "Cd 4d": 2, "the rest": 3}, "shares_within_0.3_eV_of_the_conduction_band_bottom_percent": {"Te 5s": 14, "Te 5p": 5, "Se 4p": 4, "the rest": 77}, "shares_of_the_highest_filled_state_percent": {"Te 5p": 59, "Se 4p": 33, "Zn 3d": 3, "Cd 4d": 2, "the rest": 2}, "shares_of_the_lowest_empty_state_percent": {"Te 5s": 16, "the rest": 84}}, "ground_state": {"method": "r²SCAN+rVV10", "program": "our DFT code", "energy_above_hull_meV_per_atom": 35, "magnetic_order": "none"}, "notes_on_the_results": {"notes": ["At the conduction-band bottom the band is so light that few k-points lie near it, so the shares within 0.3 eV of it may be off by 10 points.", "The rest of the states lies in shells that aren't named, such as most elements' outer s, or in no orbital, as between the atoms. At the conduction-band bottom it is so large that the named shells are a poor description. Most metals' empty p shells aren't projected on, so their neighbours' counts and shares take in part of that weight."]}, "run_times": {"this_property": ["Our DFT code, r²SCAN+rVV10 single point with density of states (8 atoms, 100 k-points, 900-point k-mesh for the density of states): 50 s on 16 vCPUs (AMD EPYC)."]}}